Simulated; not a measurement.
{"formula": "PuB6", "space_group": "Pm-3m", "property": "altermagnetism and spin splitting", "method": {"name": "r²SCAN", "program": "dft", "known_error": "Its classing of a given order agreed with a second analysis for all 137 antiferromagnets in our tests, so it is as sure as the calculated order and structure."}, "notes": ["These values belong to the calculated collinear order, which may well not be the real one, and another order would have others.", "The values leave out spin–orbit coupling.", "The remaining notes are on the crystal's structure and ground state.", "A partly filled 5f shell has several states in r²SCAN, and a calculation can end in one that is up to 0.1 eV per atom above the lowest, with another gap and another ranking of the magnetic orders. In our tests, r²SCAN's volumes for metals with moments on plutonium ran from 6% too small to 10% too large.", "The moments on plutonium are the spins alone, without the orbital moment, which opposes the spin and is usually as large or larger. The real moments on plutonium, and their order, may be quite different, and in many such metals they vanish. With five 5f electrons plutonium's real moment is about 1 μB at most, and with six it is zero, so a larger spin here doesn't mean a larger real moment.", "DFT can miss strong correlation in the 5f bands of plutonium, so the real states at the Fermi level may be quite different.", "r²SCAN can give a metal moments that are too large, or that the real one lacks, and can choose the wrong order."], "values": {"is_altermagnet": false, "largest_spin_moment_within_a_sphere_μB": 5.1}, "structure": {"cell": {"a": 4.113}, "sites": [["Pu", "1a", 0, 0, 0], ["B", "6f", 0.1993, 0.5, 0.5]], "relaxed_in": "r²SCAN", "starting_structure": "a measured one from the Crystallography Open Database"}, "ground_state": {"method": "r²SCAN", "program": "dft", "energy_above_hull_meV_per_atom": 0, "magnetic_order": "antiferromagnetic"}, "notes_on_the_results": {"notes": ["In the calculated order, spins are opposed in 1/3 of the Pu–Pu pairs at 4.11 Å and in 2/3 at 5.82 Å. The real crystal's pattern can be another.", "It isn't an altermagnet, since a translation takes one spin's atoms to the other's, which makes the two spins' bands the same at every k-point. None of the orders that were searched is one.", "The remaining notes are on the crystal's structure and ground state.", "Spin–orbit coupling takes the ground state's density of states at the Fermi level from 0.36 to 0.21 per eV per atom."]}}